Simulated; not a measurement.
{"formula": "Mn2TiSnO6", "space_group": "R3", "property": "effective masses", "method": {"name": "r²SCAN+U without spin–orbit coupling or phonons, as the bare bands' conductivity masses, averaged over each edge's carriers at 300 K", "program": "The DFT code and BoltzTraP2 26.3.1"}, "notes": ["A carrier's mass is the harmonic mean over directions.", "The distance to the next band is the least at one k-point, among the states within 0.1 eV of the edge.", "A density-of-states mass is that of one band with both spins which would hold as many carriers.", "The moments are held in their order, which a real crystal may have lost at 300 K. Another order, even of nearly the same energy, can halve or double a heavy mass.", "These masses can depend strongly on the U, and with the same U two codes differed by a quarter in one of our tests. Real carriers in such a crystal may hop as small polarons, which are left out.", "Coordinates of k are in the reciprocal axes of the conventional cell.", "The remaining notes are on the crystal's structure and ground state.", "In our tests on oxides of divalent Mn or Ni, the gap in r²SCAN with a U was mostly too narrow, by up to 1.8 eV.", "r²SCAN+U can choose the wrong magnetic order, or give one to a crystal that really has none."], "caution": "Some of these results are doubtful; see the notes after them.", "structure": {"cell": {"a": 5.305, "c": 13.85}, "sites": [["Mn", "3a", 0, 0, 0], ["Mn", "3a", 0, 0, 0.4954], ["Ti", "3a", 0, 0, 0.219], ["Sn", "3a", 0, 0, 0.7173], ["O", "9b", 0.0514, 0.7131, 0.2862], ["O", "9b", 0.058, 0.3586, 0.7883]], "relaxed_in": "r²SCAN+U (U = 1.7 eV on Mn and 1.4 eV on Ti)", "starting_structure": "a calculated one from the Alexandria database"}, "values": {"electron_mass_mₑ": 1.6, "electron_masses_by_direction_mₑ": {"in the ab plane": 1.6, "along c": 1.6}, "electron_density_of_states_mass_mₑ": 2.4, "effective_density_of_conduction_states_at_300_K_per_cm3": 9.4e+19, "conduction_bottom_at": "zone-boundary point k = (0, 0.5, 1)", "distance_to_the_next_conduction_band_of_its_spin_eV": 0.37, "distance_to_the_conduction_bottom_of_the_other_spin_eV": 0.03, "hole_mass_mₑ": 4.0, "hole_masses_by_direction_mₑ": {"in the ab plane": 4.0, "along c": 4.1}, "hole_density_of_states_mass_mₑ": 3.7, "effective_density_of_valence_states_at_300_K_per_cm3": 1.8e+20, "valence_top_at": "near k = (0, 0, 0.54)", "distance_to_the_next_valence_band_of_its_spin_eV": 0.0, "distance_to_the_valence_top_of_the_other_spin_eV": 0.08}, "ground_state": {"method": "r²SCAN+U", "program": "dft", "energy_above_hull_meV_per_atom": 39, "magnetic_order": "ferrimagnetic"}, "notes_on_the_results": {"notes": ["The remaining notes are on the crystal's structure and ground state.", "Its opposed Mn moments are equal, as in an antiferromagnet, and it counts as ferrimagnetic only because no symmetry relates their sites."], "on_the_method": {"known_error": "We have no test on magnets or on bands as narrow as its holes', whose masses depend strongly on the functional and the U, and whose real carriers often hop as small polarons."}}, "run_times": {"this_property": ["r²SCAN+U single point with band energies, 6 runs (10 atoms, 432 k-points, spin-polarised): from 11 s (bands at 1 k-point) to 29 s (bands at 320 k-points) on 16 vCPUs (AMD EPYC), summing to 2.3 min.", "BoltzTraP2, band interpolation and Boltzmann transport (10 atoms, 8 bands, 611 irreducible k-points): 13 s on 4 vCPUs (Intel Xeon).", "Together these used 37 vCPU-minutes."]}}